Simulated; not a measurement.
{"formula": "NiRuRh", "space_group": "Imm2", "property": "relaxed structure and formation energy", "method": {"name": "r²SCAN", "program": "dft", "known_error": "On alloys and other crystals with few anions or none in our tests, it missed measured formation enthalpies by 0.05 eV per atom and volumes by 1.5% on average. Its competing phases and elements may have used any of our builds. Put on one zero, their energies agreed within 0.13 meV per atom in nine of ten, but about one magnetic run in fifty ended in another state."}, "notes": ["A learned potential took the relaxation's first steps, and DFT finished it. No distortion of lower symmetry was looked for, except any that an order of spins or orbitals brings, so the crystal may be unstable against one.", "The hull is built from a list of measured and predicted phases of these elements, in the same method. Most of those were relaxed by a learned potential and then loosely by DFT, which in a few left the potential's cell as it was.", "In our tests the cohesive energies of 22 transition metals missed by 0.4 eV per atom on average, and a compound carries its elements' errors in proportion.", "The states at the Fermi level are averaged over about 0.1 eV.", "The formation energy is relative to ferromagnetic fcc Ni, hcp Ru and fcc Rh.", "Our list of phases has no other structure of this formula, so none was compared."], "values": {"formation_energy_eV_per_atom": 0.058, "energy_above_hull_meV_per_atom": 64, "cohesive_energy_eV_per_atom": 5.41, "band_gap_eV": 0.0, "states_at_fermi_level_per_eV_per_atom": 0.99, "unenhanced_sommerfeld_coefficient_mJ_per_K2_per_mol_of_atoms": 2.34, "density_g_per_cm3": 11.53, "volume_Å3_per_atom": 12.6, "magnetic_order": "none", "dimensions_of_bonding": 3, "is_polar": true, "nearest_neighbours_Å": {"Ru–Rh": 2.57, "Ni–Rh": 2.58}, "neighbours": {"Ni": "5 Rh (1 at 2.58 and 4 at 2.61 Å), 5 Ru (4 at 2.58 and 1 at 2.64 Å) and 2 Ni at 2.66 Å [cuboctahedron]", "Ru": "5 Rh (1 at 2.57 and 4 at 2.62 Å), 5 Ni (4 at 2.58 and 1 at 2.64 Å) and 2 Ru at 2.66 Å [cuboctahedron]", "Rh": "5 Ru (1 at 2.57 and 4 at 2.62 Å), 5 Ni (1 at 2.58 and 4 at 2.61 Å) and 2 Rh at 2.66 Å [cuboctahedron]"}, "lowest_mixture_of_other_formulas": [{"formula": "Ni4Rh", "space_group": "I4/m", "share_of_atoms": 0.417, "formation_energy_eV_per_atom": -0.002, "structure_is_from": "Alexandria"}, {"formula": "RuRh", "space_group": "P-3m1", "share_of_atoms": 0.333, "formation_energy_eV_per_atom": -0.008, "structure_is_from": "Alexandria"}, {"formula": "Ru2Rh", "space_group": "Cmcm", "share_of_atoms": 0.25, "formation_energy_eV_per_atom": -0.008, "structure_is_from": "Alexandria"}], "energy_above_that_mixture_meV_per_atom": 64}, "structure": {"cell": {"a": 2.662, "b": 3.648, "c": 7.789}, "sites": [["Ni", "2a", 0, 0, 0], ["Ru", "2a", 0, 0, 0.3393], ["Rh", "2a", 0, 0, 0.6689]], "relaxed_in": "r²SCAN", "before_relaxation": {"source": "a calculated one from the Alexandria database", "space_group": "Imm2", "cell": {"a": 2.69, "b": 3.697, "c": 7.885}, "sites": [["Ni", "2a", 0, 0, 0], ["Ru", "2a", 0, 0, 0.3393], ["Rh", "2a", 0, 0, 0.6693]]}}, "notes_on_the_results": {"notes": ["No lower state came from starting with parallel or opposed spins."]}, "run_times": {"relaxation_and_ground_state": ["The learned potential PET-OMat, first guess at the structure, which DFT may not use (3 atoms): 12 s on 4 vCPUs (AMD EPYC).", "r²SCAN single point, 16 runs: from 6 s (3 atoms, 960 k-points, light settings) to 40 s (6 atoms, 480 k-points, spin-polarised, light settings) on 4 vCPUs (Intel Xeon), summing to 4.7 min.", "r²SCAN relaxation (3 atoms, 960 k-points, 5 steps): 11 s on 4 vCPUs (Intel Xeon).", "r²SCAN relaxation (3 atoms, 6,000 k-points, 4 steps): 16 s on 16 vCPUs (AMD EPYC).", "r²SCAN single point with band energies (3 atoms, 1,125 k-points, bands at 766 k-points): 29 s on 4 vCPUs (Intel Xeon).", "Together these used 26 vCPU-minutes."]}}